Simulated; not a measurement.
{"formula": "Cu2ZrSe2S", "space_group": "C2/m", "property": "Bader charges", "method": {"name": "r²SCAN, with Bader's analysis of the density", "program": "our DFT code", "known_error": "In our tests on over 100 crystals, our DFT code's and VASP's mean charges of an element differed by 0.01 e in the median, and by about 0.3 e at most, in perchlorates, where our DFT code's match a calculation with all the electrons."}, "notes": ["Sites are numbered by element in the order of the structure's list, and are given only where an element's atoms differ by 0.05 e or more.", "A Bader charge is not an oxidation state: in a salt it's usually smaller, and in an alloy it also counts how the atoms share the space.", "Our own script averages the atoms' charges, and gives any maximum of the density on a bond between two like atoms of a non-metal or metalloid to those atoms.", "The remaining notes are on the crystal's structure and ground state.", "r²SCAN puts Cu's and Ag's filled d levels too high, so such a compound's gap is typically 0.6 to 1.1 eV too narrow, and can close."], "caution": "The crystal's structure or ground state is in some doubt; see the notes after the results.", "values": {"mean_charges_e": {"Cu": 0.37, "Zr": 1.99, "Se": -0.8, "S": -1.12}, "charges_of_unlike_sites_e": {"Cu1": 0.32, "Cu2": 0.41, "Se1": -0.88, "Se2": -0.72}, "mean_basin_volumes_Å3": {"Cu": 13.8, "Zr": 13.2, "Se": 28.1, "S": 23.4}}, "structure": {"cell": {"a": 18.83, "b": 3.823, "c": 6.711, "beta": 95.68}, "sites": [["Cu", "4i", 0.0449, 0, 0.1607], ["Cu", "4i", 0.293, 0, 0.5378], ["Zr", "4i", 0.3465, 0, 0.9504], ["Se", "4i", 0.0867, 0, 0.8302], ["Se", "4i", 0.4175, 0, 0.6396], ["S", "4i", 0.2434, 0, 0.2198]], "relaxed_in": "r²SCAN", "starting_structure": "a calculated one from the Open Quantum Materials Database"}, "ground_state": {"method": "r²SCAN", "program": "our DFT code", "energy_above_hull_meV_per_atom": 17, "magnetic_order": "none"}, "notes_on_the_results": {"notes": ["The remaining notes are on the crystal's structure and ground state.", "The crystal lies 17 meV per atom above another structure of this formula, one from OQMD in space group C2/m too but with its atoms arranged differently."]}, "run_times": {"this_property": ["Our DFT code, r²SCAN single point with Bader charges (12 atoms, 160 k-points): 44 s on 4 vCPUs (AMD EPYC)."]}}